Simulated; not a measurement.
{"formula": "Cd2OSe", "space_group": "Cmc2_1", "property": "Bader charges", "method": {"name": "r²SCAN, with Bader's analysis of the density", "program": "our DFT code", "known_error": "In our tests on over 100 crystals, our DFT code's and VASP's mean charges of an element differed by 0.01 e in the median, and by about 0.3 e at most, in perchlorates, where our DFT code's match a calculation with all the electrons."}, "notes": ["Sites are numbered by element in the order of the structure's list, and are given only where an element's atoms differ by 0.05 e or more.", "A Bader charge is not an oxidation state: in a salt it's usually smaller, and in an alloy it also counts how the atoms share the space.", "Our own script averages the atoms' charges, and gives any maximum of the density on a bond between two like atoms of a non-metal or metalloid to those atoms.", "Electrons between the atoms, as in an electride, count as an atom's unless the density has a maximum there."], "caution": "The crystal's structure or ground state is in some doubt; see the notes after the results.", "values": {"mean_charges_e": {"Cd": 1.04, "O": -1.2, "Se": -0.88}, "charges_of_unlike_sites_e": {"Cd1": 1.01, "Cd2": 1.07}, "mean_basin_volumes_Å3": {"Cd": 18.5, "O": 14.7, "Se": 29.6}}, "structure": {"cell": {"a": 3.766, "b": 13.794, "c": 6.265}, "sites": [["Cd", "4a", 0, 0.0579, 0], ["Cd", "4a", 0, 0.3334, 0.0806], ["O", "4a", 0, 0.081, 0.6556], ["Se", "4a", 0, 0.3227, 0.651]], "relaxed_in": "r²SCAN", "starting_structure": "a calculated one from the Open Quantum Materials Database"}, "ground_state": {"method": "r²SCAN", "program": "our DFT code", "energy_above_hull_meV_per_atom": 109, "magnetic_order": "none"}, "notes_on_the_results": {"notes": ["The remaining notes are on the crystal's structure and ground state.", "Another structure of this formula, one from Alexandria in space group I-42d, lies 25 meV per atom below the crystal.", "The ground state's bands, in r²SCAN, touch or overlap only slightly, and that functional can close a real gap."]}, "run_times": {"this_property": ["Our DFT code, r²SCAN single point with Bader charges (8 atoms, 600 k-points): 64 s on 4 vCPUs (AMD EPYC)."]}}